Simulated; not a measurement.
{"formula": "Sn6AsTe3Se2", "space_group": "C2/m", "property": "electric field gradients and quadrupole couplings", "method": {"name": "r²SCAN+rVV10", "program": "dft", "known_error": "In our tests on 74 crystals, 83 quadrupole couplings of various elements lay typically 10% from the measured ones, and within 25% four times in five, though small ones can be far off."}, "notes": ["The gradients are for atoms at rest. Vzz is the tensor's principal value of largest size. A coupling is the size of eQVzz/h, for the isotope's tabulated quadrupole moment Q (Stone, IAEA, INDC(NDS)-0833, 2021). A site's number counts its element's sites in the structure's order.", "Spin–orbit coupling is left out, which can move the gradients at and beside Sn and Te. In our tests it moved some heavy elements' by next to nothing, and Bi's in Bi₂Se₃ by over half."], "caution": "Some of these results are doubtful; see the notes after them.", "values": {"sites": {"Sn1": {"Vzz_1e21_V_per_m2": -5.53, "asymmetry": 0.02}, "Sn2": {"Vzz_1e21_V_per_m2": -5.47, "asymmetry": 0.04}, "As": {"Vzz_1e21_V_per_m2": -2.14, "asymmetry": 0.12, "Vzz_axis": "at 58° to its shortest bond (to Sn)", "isotope": "75As", "quadrupole_coupling_size_MHz": 16.1, "highest_NQR_line_MHz": 8.06}, "Te1": {"Vzz_1e21_V_per_m2": 6.68, "asymmetry": 0.05}, "Te2": {"Vzz_1e21_V_per_m2": 6.09, "asymmetry": 0.05}, "Se": {"Vzz_1e21_V_per_m2": -3.61, "asymmetry": 0.22}}}, "structure": {"cell": {"a": 7.453, "b": 12.937, "c": 7.486, "beta": 109.33}, "sites": [["Sn", "4i", 0.2454, 0, 0.7668], ["Sn", "8j", 0.2379, 0.1614, 0.2281], ["As", "2a", 0, 0, 0], ["Te", "2d", 0, 0.5, 0.5], ["Te", "4h", 0, 0.1668, 0.5], ["Se", "4g", 0, 0.3321, 0]], "relaxed_in": "r²SCAN+rVV10", "starting_structure": "a calculated one from the Alexandria database"}, "ground_state": {"method": "r²SCAN+rVV10", "program": "dft", "energy_above_hull_meV_per_atom": 35, "magnetic_order": "none"}, "notes_on_the_results": {"notes": ["At As, a coarser mesh of k-points changes the gradient by 10%.", "By Löwdin's projections, As's p orbital along the axis of Vzz holds 1.24 electrons, and the two across it 1.21 each on average. These counts move charge from anions to cations, so they compare only between sites with like neighbours, and to about 0.03 electron. In our tests an imbalance of under 0.2 electron followed the gradient poorly.", "At Sn1, Sn2, Te1, Te2 and Se, a coarser mesh of k-points may change the gradient by up to a quarter, or by 0.04 × 10²¹ V/m² where it is small."]}, "run_times": {"this_property": ["r²SCAN+rVV10 single point with electric field gradients, 2 runs (12 atoms): 24 s (288 k-points) and 27 s (576 k-points) on 16 vCPUs (AMD EPYC).", "r²SCAN+rVV10 single point (12 atoms, 288 k-points): 78 s on 16 vCPUs (AMD EPYC).", "Together these used 34 vCPU-minutes."]}}